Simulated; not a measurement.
{"formula": "Y2Ir3Si5", "space_group": "Ibam", "property": "relaxed structure and formation energy", "method": {"name": "r²SCAN", "program": "dft", "known_error": "On alloys and other crystals with few anions or none in our tests, it missed measured formation enthalpies by 0.05 eV per atom and volumes by 1.5% on average. Its competing phases and elements may have used one too. Put on one zero, their energies agreed within 0.13 meV per atom in nine of ten, but about one magnetic run in fifty ended in another state."}, "notes": ["A learned potential took the relaxation's first steps, and DFT finished it. No distortion of lower symmetry was looked for, except any that an order of spins or orbitals brings, so the crystal may be unstable against one.", "The values with spin–orbit coupling rest on a further run, with no atom moved. All the others leave it out.", "The hull is built from a list of measured and predicted phases of these elements, in the same method. Most of those were relaxed by a learned potential and then loosely by DFT, which in a few left the potential's cell as it was.", "In our tests the cohesive energies of 22 transition metals missed by 0.4 eV per atom on average, and a compound carries its elements' errors in proportion.", "The states at the Fermi level are averaged over about 0.1 eV.", "A label such as Ir1 counts that element's sites, in the structure's order.", "The formation energy is relative to hcp Y (ferromagnetic in r²SCAN, unlike the real metal; the moments lower it by about 40 meV per atom), fcc Ir and diamond Si."], "structure": {"cell": {"a": 9.944, "b": 11.412, "c": 5.817}, "sites": [["Y", "8j", 0.2293, 0.3694, 0], ["Ir", "4a", 0, 0, 0.25], ["Ir", "8j", 0.1146, 0.6394, 0], ["Si", "4b", 0.5, 0, 0.25], ["Si", "8g", 0, 0.2268, 0.25], ["Si", "8j", 0.1547, 0.106, 0]], "relaxed_in": "r²SCAN", "before_relaxation": {"source": "a calculated one from the Materials Project", "space_group": "Ibam", "cell": {"a": 9.987, "b": 11.463, "c": 5.849}, "sites": [["Y", "8j", 0.23, 0.3693, 0], ["Ir", "4a", 0, 0, 0.25], ["Ir", "8j", 0.1136, 0.6395, 0], ["Si", "4b", 0.5, 0, 0.25], ["Si", "8g", 0, 0.2261, 0.25], ["Si", "8j", 0.1553, 0.1064, 0]]}}, "values": {"formation_energy_eV_per_atom": -1.048, "energy_above_hull_meV_per_atom": 0, "cohesive_energy_eV_per_atom": 6.34, "band_gap_eV": 0.0, "states_at_fermi_level_per_eV_per_atom": 0.33, "unenhanced_sommerfeld_coefficient_mJ_per_K2_per_mol_of_atoms": 0.78, "density_g_per_cm3": 9.0, "volume_Å3_per_atom": 16.5, "magnetic_order": "none", "formation_energy_with_spin_orbit_eV_per_atom": -1.04, "band_gap_with_spin_orbit_eV": 0.0, "states_at_fermi_level_with_spin_orbit_per_eV_per_atom": 0.32, "dimensions_of_bonding": 3, "is_polar": false, "nearest_neighbours_Å": {"Ir–Si": 2.33, "Y–Si": 2.94}, "neighbours": {"Y": "10 Si at 2.94 to 3.25 Å and 7 Ir at 3.05 to 3.42 Å", "Ir1": "6 Si (4 at 2.44 and 2 at 2.59 Å), 2 Ir at 2.91 Å and 4 Y at 3.40 Å", "Ir2": "5 Si (1 at 2.33, 2 at 2.40 and 2 at 2.44 Å) and 4 Y (1 at 3.05, 2 at 3.13 and 1 at 3.29 Å)", "Si1": "4 Ir at 2.44 Å, 2 Si at 2.91 Å and 4 Y at 3.09 Å", "Si2": "3 Ir (2 at 2.40 and 1 at 2.59 Å), 2 Si at 2.53 Å and 4 Y (2 at 3.16 and 2 at 3.25 Å) [3 more Si at 2.91 to 3.12 Å]", "Si3": "3 Ir (1 at 2.33 and 2 at 2.44 Å), 2 Si at 2.53 Å and 4 Y (1 at 2.94, 1 at 3.10 and 2 at 3.14 Å)"}, "lowest_mixture_of_other_formulas": [{"formula": "YIrSi2", "space_group": "Immm", "share_of_atoms": 0.48, "formation_energy_eV_per_atom": -1.014, "structure_is_by_analogy": true}, {"formula": "YIr2Si2", "space_group": "I4/mmm", "share_of_atoms": 0.3, "formation_energy_eV_per_atom": -1.175, "structure_is_from": "the Materials Project"}, {"formula": "YIr3Si7", "space_group": "R-3c", "share_of_atoms": 0.22, "formation_energy_eV_per_atom": -0.754, "structure_is_by_analogy": true}], "energy_above_that_mixture_meV_per_atom": -42}, "measured": ["The measured superconducting critical temperature is about 2.9 K, by susceptibility and heat capacity, on a polycrystal (Singh et al., Physical Review B, 2004).", "Measured: band gap 0 eV (a metal, no gap)."], "notes_on_the_results": {"notes": ["No other structure of this formula was found to lie lower.", "The relaxed crystal is itself among the listed phases, one from the Materials Project, and the Materials Project or the COD lists a sample in its space group.", "No lower state came from starting with parallel or opposed spins."]}, "run_times": {"relaxation_and_ground_state": ["r²SCAN single point, 3 runs (20 atoms): from 12 s (96 k-points, light settings) to 19 s (32 k-points, spin-polarised) on 4 vCPUs (AMD EPYC), summing to 45 s.", "r²SCAN single point, 9 runs: from 8 s (20 atoms, 96 k-points, spin-polarised, light settings) to 59 s (40 atoms, 72 k-points, spin-polarised, light settings) on 16 vCPUs (AMD EPYC), summing to 2.8 min.", "r²SCAN relaxation (20 atoms, 144 k-points, 5 steps): 15 s on 16 vCPUs (AMD EPYC).", "r²SCAN single point with band energies (20 atoms, 144 k-points, bands at 139 k-points): 20 s on 16 vCPUs (AMD EPYC).", "r²SCAN single point with density of states (20 atoms, 75 k-points, 600-point k-mesh for the density of states): 11 s on 16 vCPUs (AMD EPYC).", "r²SCAN+SOC single point with density of states (20 atoms, 75 k-points, 600-point k-mesh for the density of states): 53 s on 16 vCPUs (AMD EPYC).", "Together these used 74 vCPU-minutes."]}}